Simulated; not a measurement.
{"material": "amorphous Ga₀.₈Ti₀.₂O₁.₆ on 4H-SiC", "family": "amorphous insulators on GaN and silicon carbide", "design": {"channel": "4H-SiC", "host": "Ga", "guest": "Ti", "share": 0.2, "nitrogen": 0}, "what": "one cell of amorphous Ga₀.₈Ti₀.₂O₁.₆", "formula": "Ga36Ti9O72", "method": "Quenched from the melt with the learned potential PET-MAD, which also gave the vibrations, and relaxed with its cell in r²SCAN (our DFT code). The gap with vibrations is from one snapshot, so its difference from the gap at rest is noisy. A gap is at Γ. It passes over one filled level for every 20 anions, and up to as many empty ones that are spread over fewer than ten atoms. The optical permittivity is from r²SCAN in VASP.", "check_against_measurements": {"summary": "Barriers for holes were compared with 18 photoemission values from three groups, mostly of simple oxides on GaN. A change of insulator within one group's values was 0.63 eV off, against 1.03 eV for predicting no change, but among the metal oxides alone it was hardly better than predicting no change. Barriers for electrons failed the same check (1.6 eV off, no better than no change), and oxynitrides, the interface's own dipole and the other properties are unchecked.", "properties": {"barrier for holes": {"bar": "missed, with an error in a change of 0.63 eV, where 0.5 was allowed and predicting no change gives 1.03", "least_change_taken_as_resolved": "0.65 eV"}}, "failed": {"barrier for electrons": "an error in a change of 1.63 eV, against a bar of 0.50 and 1.60 for predicting no change"}}, "known_limit": "Against 12 measured cases on GaN and SiC, ten of this method's conduction edges were within about 0.8 eV, as often high as low. MgO's was about 3 eV too low, and that of an oxide of Al and Ti 1.5 eV too high. So a change in the barrier for electrons between insulators was no better than predicting none.", "caveats": ["By our own rule, a cell is partly crystallised if its cations' strongest Bragg peak is over half a perfect crystal's. Glassy ones have 0.15 to 0.4 of it, and some lie between.", "The hybrid's gaps of these glasses can miss those of real films by about 2 eV either way. Silica's is 9.9 eV against a measured 8.9 (Afanas'ev and Stesmans, 2000), and MgO's barriers on GaN are 2.3 eV for holes and 0.1 for electrons, against a measured 1.2 and 2.8 (Supardan and colleagues, 2019)."], "quench_ps": 14.7, "partly_crystallised": false, "density_g_cm3": 4.624, "optical_permittivity_zz": 3.637, "gap_ev": {"r2scan": 3.112, "hse06": 4.258, "dielectric_dependent_pbe0": 5.25, "dielectric_dependent_pbe0_with_vibrations": 4.922}, "cations": {"Ga": {"anions_around": 4.361, "median_bond_angstrom": 1.886}, "Ti": {"anions_around": 5.333, "median_bond_angstrom": 1.939}}, "largest_force_left_ev_angstrom": 0.031, "structure_from_learned_potential": {"lattice_angstrom": [[11.366, 0.0, 0.0], [0.0, 11.366, 0.0], [0.0, 0.0, 11.366]], "sites_fractional": [["O", 0.9555, 0.8382, 0.3672], ["O", 0.007, 0.5237, 0.5056], ["O", 0.7452, 0.3521, 0.9093], ["O", 0.805, 0.9286, 0.2185], ["Ga", 0.1248, 0.5739, 0.8905], ["Ga", 0.278, 0.7989, 0.8502], ["Ga", 0.977, 0.2419, 0.7235], ["Ga", 0.7116, 0.3883, 0.7493], ["O", 0.1785, 0.6831, 0.487], ["O", 0.5592, 0.0747, 0.7896], ["O", 0.7873, 0.083, 0.4243], ["Ga", 0.1092, 0.5978, 0.6248], ["Ti", 0.3319, 0.3407, 0.441], ["O", 0.8266, 0.7494, 0.8213], ["Ga", 0.78, 0.9495, 0.0536], ["Ga", 0.5452, 0.9266, 0.8479], ["Ga", 0.9055, 0.832, 0.7061], ["O", 0.3765, 0.3784, 0.2686], ["O", 0.7523, 0.4328, 0.4587], ["Ga", 0.4093, 0.7332, 0.1843], ["O", 0.7229, 0.541, 0.708], ["Ga", 0.0577, 0.9661, 0.3351], ["O", 0.8921, 0.5572, 0.0032], ["Ga", 0.7678, 0.4792, 0.2887], ["O", 0.9665, 0.2661, 0.0529], ["O", 0.7931, 0.9074, 0.6195], ["Ga", 0.1601, 0.9546, 0.6576], ["Ti", 0.3342, 0.6263, 0.5008], ["O", 0.4146, 0.5156, 0.1027], ["O", 0.9704, 0.1278, 0.5973], ["O", 0.108, 0.4619, 0.0069], ["O", 0.1042, 0.3012, 0.6172], ["O", 0.2236, 0.8159, 0.7036], ["Ga", 0.0117, 0.0226, 0.8938], ["O", 0.5748, 0.7256, 0.2066], ["O", 0.6546, 0.6188, 0.9436], ["O", 0.4795, 0.5339, 0.8156], ["O", 0.2789, 0.5548, 0.6448], ["O", 0.1342, 0.4865, 0.2326], ["Ga", 0.0556, 0.7869, 0.4832], ["Ga", 0.0749, 0.2006, 0.486], ["Ga", 0.6251, 0.7439, 0.0511], ["O", 0.2143, 0.2431, 0.4147], ["Ti", 0.1375, 0.7809, 0.1084], ["O", 0.7924, 0.7629, 0.0811], ["O", 0.4227, 0.7577, 0.5414], ["O", 0.5872, 0.7984, 0.7399], ["O", 0.594, 0.0651, 0.2658], ["Ga", 0.873, 0.7661, 0.2369], ["O", 0.9228, 0.9237, 0.9843], ["Ga", 0.4289, 0.0044, 0.211], ["Ga", 0.8384, 0.225, 0.9641], ["Ti", 0.1132, 0.289, 0.9941], ["O", 0.0067, 0.692, 0.1734], ["O", 0.9242, 0.4616, 0.2525], ["O", 0.3774, 0.8699, 0.2556], ["O", 0.6311, 0.6618, 0.5189], ["O", 0.6367, 0.8985, 0.9828], ["Ga", 0.418, 0.5897, 0.954], ["Ga", 0.824, 0.0581, 0.5844], ["O", 0.3841, 0.9278, 0.8657], ["Ga", 0.9017, 0.7239, 0.9639], ["O", 0.5292, 0.279, 0.1351], ["Ga", 0.711, 0.9681, 0.3413], ["O", 0.7452, 0.1187, 0.0494], ["O", 0.0167, 0.1192, 0.3424], ["O", 0.5277, 0.0659, 0.5378], ["O", 0.1202, 0.9395, 0.4942], ["Ga", 0.5312, 0.4376, 0.1889], ["O", 0.2439, 0.4765, 0.4171], ["O", 0.459, 0.7354, 0.0179], ["O", 0.9921, 0.7306, 0.6168], ["Ga", 0.8859, 0.4262, 0.5479], ["Ga", 0.3692, 0.2349, 0.1646], ["O", 0.6885, 0.4632, 0.139], ["O", 0.3186, 0.3573, 0.809], ["Ga", 0.0051, 0.527, 0.1238], ["O", 0.0212, 0.9409, 0.7531], ["O", 0.4514, 0.4966, 0.5364], ["O", 0.9606, 0.3155, 0.43], ["O", 0.3913, 0.0812, 0.0742], ["O", 0.0535, 0.537, 0.7579], ["Ga", 0.2847, 0.0153, 0.9724], ["Ga", 0.5899, 0.4394, 0.4788], ["Ti", 0.572, 0.1642, 0.6633], ["Ga", 0.5106, 0.142, 0.4009], ["Ga", 0.6589, 0.1899, 0.167], ["Ga", 0.0521, 0.4516, 0.3667], ["O", 0.9052, 0.143, 0.8412], ["O", 0.6286, 0.8536, 0.4122], ["O", 0.2251, 0.0967, 0.6974], ["Ti", 0.228, 0.2548, 0.7129], ["Ga", 0.6342, 0.6853, 0.3518], ["O", 0.3792, 0.6304, 0.3303], ["O", 0.7874, 0.6504, 0.313], ["Ga", 0.6826, 0.6693, 0.7884], ["O", 0.5674, 0.3366, 0.6906], ["O", 0.145, 0.0953, 0.9529], ["O", 0.1231, 0.9062, 0.2039], ["O", 0.2759, 0.6401, 0.8901], ["O", 0.2369, 0.2722, 0.0891], ["Ga", 0.7473, 0.4932, 0.995], ["Ti", 0.2914, 0.5228, 0.2439], ["O", 0.5157, 0.2972, 0.434], ["O", 0.8627, 0.3532, 0.687], ["O", 0.5939, 0.511, 0.3269], ["Ti", 0.4031, 0.4461, 0.7064], ["O", 0.3829, 0.1339, 0.2997], ["O", 0.2516, 0.6742, 0.1512], ["Ga", 0.874, 0.2, 0.3429], ["Ti", 0.5736, 0.7967, 0.5644], ["O", 0.2152, 0.868, 0.9891], ["O", 0.0621, 0.7138, 0.9574], ["O", 0.3458, 0.3001, 0.6018], ["O", 0.7251, 0.1684, 0.6459], ["O", 0.7617, 0.2713, 0.2586], ["O", 0.0991, 0.283, 0.8313]]}, "structure_after_r2scan": {"lattice_angstrom": [[11.391, 0.056, -0.126], [0.056, 11.384, -0.188], [-0.126, -0.188, 11.337]], "sites_fractional": [["O", 0.9549, 0.8313, 0.3684], ["O", 0.0211, 0.5047, 0.4991], ["O", 0.7457, 0.3492, 0.9075], ["O", 0.8013, 0.9348, 0.2211], ["Ga", 0.1233, 0.5703, 0.8899], ["Ga", 0.2735, 0.7974, 0.8537], ["Ga", 0.9775, 0.2368, 0.7215], ["Ga", 0.7144, 0.3784, 0.746], ["O", 0.1863, 0.677, 0.4916], ["O", 0.5535, 0.0664, 0.7952], ["O", 0.7715, 0.0814, 0.4328], ["Ga", 0.1164, 0.5886, 0.6186], ["Ti", 0.3226, 0.3311, 0.4171], ["O", 0.8297, 0.7388, 0.8164], ["Ga", 0.782, 0.9494, 0.0542], ["Ga", 0.5406, 0.9215, 0.8536], ["Ga", 0.9046, 0.8216, 0.7019], ["O", 0.3753, 0.3827, 0.2543], ["O", 0.7572, 0.447, 0.4551], ["Ga", 0.4116, 0.7462, 0.1924], ["O", 0.7122, 0.5307, 0.7066], ["Ga", 0.0529, 0.958, 0.3398], ["O", 0.892, 0.5538, 0.0066], ["Ga", 0.7754, 0.4801, 0.2877], ["O", 0.967, 0.2682, 0.0487], ["O", 0.7861, 0.901, 0.6226], ["Ga", 0.1587, 0.9503, 0.6581], ["Ti", 0.3488, 0.6287, 0.5103], ["O", 0.4189, 0.5242, 0.1064], ["O", 0.9666, 0.1193, 0.5964], ["O", 0.1092, 0.4616, 0.0063], ["O", 0.1011, 0.2918, 0.6109], ["O", 0.2237, 0.8135, 0.7051], ["Ga", 0.0084, 0.0184, 0.8919], ["O", 0.5785, 0.741, 0.2087], ["O", 0.6574, 0.6192, 0.946], ["O", 0.4763, 0.532, 0.8255], ["O", 0.286, 0.5508, 0.6457], ["O", 0.1413, 0.4996, 0.2448], ["Ga", 0.0608, 0.7767, 0.4808], ["Ga", 0.0598, 0.2003, 0.4794], ["Ga", 0.6244, 0.7471, 0.0528], ["O", 0.1642, 0.2901, 0.3826], ["Ti", 0.1354, 0.7811, 0.1077], ["O", 0.7954, 0.7654, 0.0802], ["O", 0.4368, 0.763, 0.5477], ["O", 0.5902, 0.7947, 0.7461], ["O", 0.5832, 0.0718, 0.2671], ["Ga", 0.8743, 0.7647, 0.2346], ["O", 0.9216, 0.9247, 0.9824], ["Ga", 0.4153, 0.0191, 0.2325], ["Ga", 0.8372, 0.2222, 0.9628], ["Ti", 0.1107, 0.286, 0.9868], ["O", 0.0092, 0.6908, 0.1723], ["O", 0.9301, 0.4495, 0.2472], ["O", 0.3714, 0.8816, 0.2679], ["O", 0.6477, 0.6667, 0.5186], ["O", 0.6357, 0.8985, 0.9872], ["Ga", 0.4138, 0.5945, 0.9608], ["Ga", 0.8197, 0.0519, 0.5905], ["O", 0.3804, 0.9258, 0.8735], ["Ga", 0.9001, 0.7166, 0.9629], ["O", 0.5273, 0.2799, 0.1258], ["Ga", 0.699, 0.9682, 0.3381], ["O", 0.7448, 0.1174, 0.0446], ["O", 0.0039, 0.1087, 0.345], ["O", 0.5294, 0.0819, 0.5372], ["O", 0.1225, 0.9309, 0.4937], ["Ga", 0.5336, 0.4389, 0.1873], ["O", 0.2857, 0.4835, 0.4186], ["O", 0.4573, 0.7411, 0.0224], ["O", 0.9901, 0.7209, 0.6082], ["Ga", 0.8904, 0.4263, 0.5467], ["Ga", 0.3694, 0.2418, 0.1557], ["O", 0.6911, 0.4583, 0.1396], ["O", 0.3289, 0.3451, 0.7938], ["Ga", 0.0108, 0.5253, 0.1273], ["O", 0.0189, 0.9346, 0.7494], ["O", 0.4757, 0.5185, 0.5623], ["O", 0.9366, 0.3042, 0.4335], ["O", 0.3822, 0.0817, 0.0884], ["O", 0.0597, 0.5326, 0.7509], ["Ga", 0.2797, 0.0146, 0.9781], ["Ga", 0.5965, 0.461, 0.4769], ["Ti", 0.5734, 0.1599, 0.6761], ["Ga", 0.5234, 0.1654, 0.4065], ["Ga", 0.6528, 0.1864, 0.1593], ["Ga", 0.0564, 0.421, 0.358], ["O", 0.9073, 0.142, 0.8391], ["O", 0.6286, 0.8561, 0.4153], ["O", 0.2295, 0.0917, 0.692], ["Ti", 0.2324, 0.2499, 0.6997], ["Ga", 0.6401, 0.6905, 0.3503], ["O", 0.3867, 0.646, 0.3341], ["O", 0.7904, 0.6498, 0.3059], ["Ga", 0.6824, 0.6628, 0.7895], ["O", 0.5635, 0.3278, 0.6999], ["O", 0.1413, 0.0947, 0.9502], ["O", 0.1172, 0.9073, 0.2042], ["O", 0.2726, 0.6397, 0.8926], ["O", 0.2346, 0.2734, 0.0821], ["Ga", 0.7475, 0.4909, 0.9967], ["Ti", 0.2979, 0.5353, 0.2472], ["O", 0.5211, 0.321, 0.4262], ["O", 0.8652, 0.3515, 0.6834], ["O", 0.5934, 0.5226, 0.324], ["Ti", 0.413, 0.4469, 0.7067], ["O", 0.3774, 0.1611, 0.3159], ["O", 0.2553, 0.6824, 0.1542], ["Ga", 0.8572, 0.1877, 0.3476], ["Ti", 0.5883, 0.8001, 0.5698], ["O", 0.2097, 0.8693, 0.9913], ["O", 0.0597, 0.7115, 0.9556], ["O", 0.3343, 0.2929, 0.5719], ["O", 0.7277, 0.1625, 0.666], ["O", 0.7522, 0.2639, 0.2596], ["O", 0.1056, 0.2807, 0.8231]]}, "run_times": ["r²SCAN and HSE06 on the channel's crystal in our DFT code (8 atoms): 8 s on 16 vCPUs (Intel Xeon).", "melt, quench and vibrations of the glass with PET-MAD, 6 runs (117 atoms): 940 to 2,335 s each on 4 vCPUs (AMD EPYC, Intel Xeon).", "r²SCAN relaxation of the glass in our DFT code, 6 runs (117 atoms): 275 to 607 s each on 16 vCPUs (Intel Xeon).", "levels of the glass in our DFT code, once with HSE06 and twice with dielectric-dependent PBE0, 6 runs (117 atoms): 354 to 518 s each on 16 vCPUs (AMD EPYC, Intel Xeon).", "melt and quench of the insulator on the channel with PET-MAD, 10 runs (284 atoms): 1,188 to 1,996 s each on 16 vCPUs (AMD EPYC).", "r²SCAN relaxation of the stack in our DFT code, 10 runs (380 atoms): 210 to 514 s each on 16 vCPUs (Intel Xeon)."]}